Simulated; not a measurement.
{"formula": "Cr2SiO4", "space_group": "Fddd", "property": "the elastic constants, and the bulk, shear and Young's moduli", "method": {"name": "small strains, starting from the crystal as relaxed in vdW-DF-cx", "program": "VASP 6.6.1", "run_in": "vdW-DF-cx", "as_run": ["VASP strained the relaxed crystal, in vdW-DF-cx."], "by_quantity": ["bulk modulus: vdW-DF-cx, Hill's mean"], "in_general": "The cell is strained slightly along each independent direction, its atoms are relaxed, and the elastic constants are read from the stresses, in the ground state's own method and magnetic order. The moduli are Hill's means for a dense polycrystal at 0 K. They say how a perfect crystal gives at first, and nothing of when it yields or breaks. Our DFT code, VASP or ABINIT gives the forces and stresses, and our own scripts fit the constants to them. Outside our DFT code they also relax the atoms, and they correct VASP's stress for its cutoff."}, "notes": ["VASP strained the relaxed crystal, in vdW-DF-cx."], "caution": "Some of these results are doubtful; see the notes after them.", "structure": {"origin_choice": 2, "cell": {"a": 5.708, "b": 9.514, "c": 11.034}, "sites": [["Cr", "16f", 0.125, 0.4988, 0.125], ["Si", "8a", 0.125, 0.125, 0.125], ["O", "32h", 0.046, 0.2676, 0.4509]], "relaxed_in": "vdW-DF-cx", "starting_structure": "a measured one from the Crystallography Open Database"}, "values": {"bulk_modulus_in_GPa": 119, "shear_modulus_in_GPa": 64, "Young's_modulus_in_GPa": 163}, "notes_on_the_results": {"notes": ["Elastic constants in GPa (atoms relaxed under strains of about 1%, x along a and y in the plane of a and b): C₁₁ = 309, C₁₂ = 49.4, C₁₃ = 161, C₂₂ = 104, C₂₃ = 59.9, C₃₃ = 353, C₄₄ = 44.8, C₅₅ = 83.5, C₆₆ = 52.2.", "A polycrystal, by Hill's mean: bulk modulus 119 GPa, shear modulus 64.1 GPa, Young's modulus 163 GPa, Poisson's ratio 0.27. The crystal is so anisotropic that the mean is only a rough guide, since Reuss's and Voigt's bounds put the bulk modulus between 93.6 and 145 GPa."]}, "run_times": {"this_calculation": ["The learned potential PET-OMat, finite-difference Hessian to precondition DFT's relaxation, 7 runs (14 atoms): 9 to 10 s each on 4 vCPUs (AMD EPYC), summing to 66 s.", "VASP, vdW-DF-cx relaxation in a fixed cell for the elastic constants, 7 runs (14 atoms, 135 k-points, spin-polarised): from 7.5 min (3 steps) to 27 min (8 steps) on 16 vCPUs (AMD EPYC), summing to 2.3 h.", "Together these used 36 vCPU-hours."]}}